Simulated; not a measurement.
{"formula": "AlN", "space_group": "P4_2/mnm", "property": "point defect", "of": {"defect": "interstitial N"}, "method": {"name": "r²SCAN supercell at one k-point, searched from several starting structures in PBEsol, corrected for its size, and set against HSE06's band edges", "program": "VASP 6.6.1, with our DFT code for the band edges and the permittivity, and pydefect 0.10.1 for the correction"}, "notes": ["Charges from +3 to −3 were calculated, in a supercell of 64 atoms whose images lie 9.7 Å apart. There, at one mean-value k-point, away from Γ, VASP relaxed 28 defect structures with PBEsol, and then, with r²SCAN, the best at each charge that the defect held. A relaxation stops, often at its first step in the second functional, once it is predicted to gain under 4 meV more in the first or 8 meV in the second, and that gain is counted. One that runs out of steps may have up to 50 meV left. The size correction (after Kumagai and Oba) uses a static permittivity of 6.9 to 8.3 by axis.", "N₂ is taken as no richer than at 1000 K and 1 bar, and all else is at 0 K.", "The remaining notes are on the crystal's structure and ground state.", "The gap in r²SCAN is typically 20 to 30% too narrow, by our tests."], "caution": "The crystal's structure or ground state is in some doubt; see the notes after the results.", "structure": {"cell": {"a": 5.286, "c": 3.1}, "sites": [["Al", "4f", 0.1768, 0.1768, 0], ["N", "4g", 0.1848, 0.8152, 0]], "relaxed_in": "r²SCAN", "starting_structure": "a calculated one from the Open Quantum Materials Database"}, "values": {"host_band_gap_eV": 5.2, "stable_charges": [2, 1, 0, -1, -3], "transition_levels": [{"charges": "+2/+1", "above_valence_band_eV": 0.37, "below_conduction_band_eV": 4.84}, {"charges": "+1/0", "above_valence_band_eV": 1.68, "below_conduction_band_eV": 3.53}, {"charges": "0/-1", "above_valence_band_eV": 2.3, "below_conduction_band_eV": 2.9}, {"charges": "-1/-3", "above_valence_band_eV": 4.76, "below_conduction_band_eV": 0.44}], "formation_energy_with_fermi_level_at_valence_band_top_eV": {"+3": 3.86, "+2": 3.14, "+1": 3.51, "0": 5.18, "-1": 7.48, "-2": 12.89, "-3": 17.01}, "formation_energy_with_fermi_level_in_mid_gap_eV": 4.88, "growth_for_these_energies": {"favours_the_defect": "most", "chemical_potentials_from_elements_at_0_K_eV": {"N": -1.03}, "in_equilibrium_with": ["N₂ gas at 1000 K and 1 bar"]}, "opposite_growth": {"chemical_potentials_from_elements_at_0_K_eV": {"N": -3.2}, "in_equilibrium_with": ["elemental Al"], "adds_to_formation_energy_eV": 2.17}, "unpaired_electrons": {"+2": 1, "+1": 2, "0": 1, "-1": 0, "-3": 0}, "capture_of_a_carrier": {"charge_before": 0, "captures": "electron", "zero_phonon_line_eV": 2.9, "relaxation_energy_eV": 1.17, "mean_phonon_energy_meV": 89, "huang_rhys_factor": 13.1, "classical_barrier_to_nonradiative_capture_eV": 0.65, "emission_peak_if_radiative_eV": 1.74, "emission_width_at_300_K_eV": 0.78}}, "ground_state": {"method": "r²SCAN", "program": "our DFT code", "energy_above_hull_meV_per_atom": 33, "magnetic_order": "none"}, "notes_on_the_results": {"notes": ["Aligned by the mean electrostatic potential, HSE06's valence-band top lies 0.66 eV below r²SCAN's, and its conduction-band bottom 0.04 eV above r²SCAN's, whose gap is 4.51 eV with the supercell's settings. Unless it is said below, a deep level stays put while those edges move, so its depth changes by that edge's shift.", "The level (−1/−3) takes more than one electron at once (negative U), and there the charge −2 lies 0.65 eV higher.", "At a charge of −3, it has 4 Al at 1.85 Å. At a charge of −1, it has 1 N at 1.62 Å and 3 Al at 1.83 to 1.92 Å, and one N atom has moved 0.8 Å away from it. At a charge of 0, with one unpaired electron and 80% of the atoms' spin on two N, it has 1 N at 1.45 Å, and one N atom has moved 0.7 Å away from it. At a charge of +1, with two unpaired electrons and 79% of the atoms' spin on two N, it has 1 N at 1.33 Å. At a charge of +2, with one unpaired electron and 79% of the atoms' spin on two N, it has 1 N at 1.23 Å.", "At a charge of +3 it or the atoms near it can rearrange, but the best such structure that was found misses being stable by 0.72 eV where it comes nearest: it has 2 N at 1.31 to 1.39 Å, and one N atom has moved 0.7 Å towards it.", "From its element at 0 K, whatever else that would form, it costs 1.03 eV less.", "At a charge of 0 the defect can capture an electron from the conduction-band bottom, which frees 2.90 eV. The atoms then move, by 1.4 amu^½ Å in mass-weighted distance, and give 1.17 eV to phonons, so the emission peaks at 1.74 eV. Of that relaxation, 0.29 eV is the correction for the cell's size, mostly for the ions' polarisation beyond it. The motion and its forces are only those within the cell. By the forces that set off that motion, the phonons' mean energy is 89 meV, and so the Huang–Rhys factor is 13. That makes the band 0.76 eV wide at half its height in the cold, and 0.78 eV at 300 K. The two states' parabolas cross 0.65 eV up, which is the classical barrier to capture without light. Any error in HSE06's gap passes into these energies. Stiff modes rule the phonons' mean energy, so the Huang–Rhys factor is a lower bound. In our tests in GaN, this method's emission peaks were 0.15 to 0.9 eV too low.", "The size correction reaches 2.8 eV, so the energy at a charge of +3 and −3 is less sure. The level (+2/+1) lies inside r²SCAN's own valence band, and would leave the gap if it moved with that edge to HSE06's. Each charge's spin was chosen at a k-point that splits degenerate levels, and in PBEsol unless another came close there, so a higher one may be the true one. Only the nearest neighbours are listed, so longer bonds may be left out. HSE06 often makes so wide a gap too narrow, by a few tenths of an eV or, in the widest, by over 2 eV, so levels may lie further from one edge or both than is given, and one just inside the true gap may be missed. The edges' error also passes into the formation energies of charged states, and of those with a shallow or localised carrier.", "The remaining notes are on the crystal's structure and ground state.", "The crystal lies 33 meV per atom above another structure of this formula, a measured one (COD 9008860) in space group P6_3mc."], "on_the_method": {"known_error": "This sort of defect wasn't checked systematically, but donors' levels deeper than 0.1 eV were 0.4 eV from measured ones on average, and anion vacancies' 0.6 eV; formation energies were 0.5 eV off for Schottky and Frenkel pairs, nearly all in halides, and a like calculation of neutral oxygen vacancies was 0.8 eV off."}}, "run_times": {"this_property": ["Our DFT code, r²SCAN single point (8 atoms, 90 k-points): 4 s on 4 vCPUs (AMD EPYC).", "Our DFT code, HSE06 single point with band energies (8 atoms, 54 k-points, bands at 1 k-point): 7 s on 16 vCPUs (AMD EPYC).", "Our DFT code, r²SCAN single point with band energies (8 atoms, 250 k-points, bands at 4 k-points): 5 s on 4 vCPUs (AMD EPYC).", "Our DFT code, r²SCAN DFPT Γ-point phonons, permittivity and Born charges with their ground state (8 atoms, 90 k-points, further k-points of its own for the field's response): 16 s on 4 vCPUs (AMD EPYC).", "pydefect, finite-size charge corrections, 34 runs: 1 to 3 s each on 4 vCPUs (AMD EPYC), summing to 76 s.", "Its runs, timed or not, include those on the perfect crystal, and any on an element, but not those behind its hull of competing phases."]}}